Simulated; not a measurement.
{"material": "ZrB₂ on InGaP₂(110)", "family": "semiconductors under one contact", "design": {"semiconductor": "InGaP2", "face": "(110)", "contact": "ZrB2"}, "name": "ZrB₂ on InGaP₂(110)", "semiconductor": "InGaP2", "semiconductor_face": "(110)", "contact": "ZrB2", "contact_structure": "AlB₂ type", "contact_space_group": "P6/mmm", "spin": "none, so any magnetic order is left out", "terminating_element": null, "segregated_element": null, "method": "Periodic cells of alternating semiconductor and contact, each with two interfaces and its own orientation of the contact, which takes the strain. The learned potential PET-MAD chose each cell's endings and arrangement. Our DFT code then relaxed all but the semiconductor's middle in r²SCAN (PAW, 480 eV). A barrier joins r²SCAN's Fermi level to the bulk's HSE06 band edges through the electrostatic potential in that middle, with spin–orbit coupling in the valence edge. It and the interface energy are means of the cell's two interfaces. The interface energy is against the bulk semiconductor and the strained contact, whose strain energy is the learned potential's, at the chemical potentials given, which are in the middle of any range that is left free, and against the pure element for any added atoms. That with no reservoir has each cell at the potentials that favour it least, of those that the two crystals allow with the difference between the two mixed elements held as given. A relaxation has settled once its forces are under 0.12 eV/Å and the next step promises under 0.03 eV, or once they are under 0.35 eV/Å and two steps have gained under 0.03 eV.", "check_against_measurements": {"summary": "The calculated electron barriers were compared with 84 published values, for cleanly laid metals and a few silicides on 16 semiconductors, and their difference between two semiconductors under one contact was 0.42 eV off (root mean square), or 0.38 eV without two partly finished cases. Diamond, SiC, GaN and ZnO were then set aside, as their barriers had been 0.6 to 1.2 eV off in separate checks of changing the contact, and on the other eleven it was 0.30 eV off, against 0.58 eV for predicting none, with barriers that were 0.16 eV too low on average, and nearly 0.4 eV on ZnS, ZnTe and CdTe. The difference between two contacts on one III–V crystal was worse than predicting none, and so was that between two nitrides or other such compounds on Si or Ge. On Ge, counting a later comparison, six of the seven contacts that were calculated under 0.35 eV measure 0.49 to 0.60. The ordered alloys, InAs, GaSb, AlSb, AlP, BP, BAs, BeTe, CdSe, the polar faces of CdS, compound contacts on any of these but Si and Ge, hole barriers, interface energies and the effect of changing the face are unchecked.", "properties": {"electron barrier": {"bar": "missed, with an error in a change of 0.42 eV, against a bar of 0.40 and 1.50 for predicting no change, once two partly finished cases are counted", "least_change_taken_as_resolved": "0.45 eV"}}, "failed": {"a barrier's change between two contacts on one III–V crystal": "an error in a change of 0.22 eV, against a bar of 0.40 and 0.17 for predicting no change", "a barrier's change between two nitrides or other such compounds on Si or Ge": "an error in a change of 0.36 eV, against a bar of 0.40 and 0.26 for predicting no change"}}, "notes": ["every interface is clean and at 0 K; the search lets the outer 3 to 4 Å of each crystal mix, which for a reactive metal can take up most or all of the contact, as that may be only 11 Å thick", "the search is short and can miss the lowest arrangement, and the barriers have no image lowering or band bending", "the k-mesh is shifted to leave out the zone's centre, so states at a band's very edge aren't sampled; a negative barrier means that the Fermi level lies in the band, and its size is rough", "VASP supplied the band edges' small steps from the k-mesh to the true extrema, and the spin–orbit shift", "the two mixed elements' chemical potentials differ as the energies of formation of InP and GaP do, or as nearly as the contact allows", "InGaP₂ is an ordered crystal, which stands for the alloy with equal parts"], "caution": "Some of these results are doubtful; see the notes after them.", "electron_barrier_eV": 0.76, "hole_barrier_eV": 0.97, "hse06_band_gap_eV": 1.73, "interface_energy_J_per_m2": 1.29, "interface_energy_with_no_reservoir_J_per_m2": 2.71, "values_are": "means over the cells", "cells_without_a_result": 0, "barrier_standard_error_eV": 0.1, "barrier_standard_error_is": "from the 0.14 eV by which such a contact's cells usually scatter", "chemical_potentials_against_the_elements_eV": {"In": -0.35, "Ga": -0.64, "P": -0.35, "Zr": -1.6, "B": -0.8}, "cells": [{"contact_face": "(10-10)", "contact_strains_percent": [3.5, -1.8], "area_angstrom2": 68.6, "formula": "B60Ga18In16P38Zr36", "electron_barrier_eV": 0.76, "hole_barrier_eV": 0.97, "interface_energy_J_per_m2": 1.25, "depth_of_the_deepest_atom_whose_bonding_differs_from_the_bulks_angstrom": 3.7, "k_mesh": [4, 4, 1], "largest_force_eV_per_angstrom": 0.036, "relaxation_settled": true, "thickest_mixed_layer_angstrom": 0.0, "contact_atoms": 96, "contact_atoms_over_3.6_angstrom_from_the_semiconductors": 63, "structure_from_the_learned_potential": {"lattice_angstrom": [[4.002, 5.714, 0.0], [-8.004, 5.714, 0.0], [4.108, -0.709, 39.199]], "species": ["Zr", "Zr", "Zr", "Zr", "Zr", "Zr", "B", "B", "B", "B", "B", "B", "B", "B", "B", "B", "B", "B", "Zr", "Zr", "Zr", "Zr", "Zr", "Zr", "P", "P", "P", "P", "P", "P", "Ga", "In", "Ga", "Ga", "In", "In", "P", "P", "In", "P", "Ga", "P", "Ga", "P", "Ga", "P", "P", "In", "P", "In", "P", "In", "Ga", "P", "Ga", "P", "Ga", "P", "P", "In", "P", "In", "P", "In", "Ga", "P", "Ga", "P", "Ga", "P", "P", "In", "P", "In", "P", "In", "Ga", "P", "Ga", "P", "Ga", "P", "P", "P", "P", "In", "In", "In", "Ga", "Ga", "Ga", "P", "P", "P", "P", "P", "Zr", "Zr", "Zr", "Zr", "Zr", "Zr", "B", "B", "B", "B", "B", "B", "B", "B", "B", "B", "B", "B", "Zr", "Zr", "Zr", "Zr", "Zr", "Zr", "B", "B", "B", "B", "B", "B", "B", "B", "B", "B", "B", "B", "Zr", "Zr", "Zr", "Zr", "Zr", "Zr", "B", "B", "B", "B", "B", "B", "B", "B", "B", "B", "B", "B", "Zr", "Zr", "Zr", "Zr", "Zr", "Zr", "B", "B", "B", "B", "B", "B", "B", "B", "B", "B", "B", "B"], "cartesian_positions_angstrom": [[-3.594, 7.919, -15.733], [-5.599, 5.062, -15.728], [1.745, 4.116, -15.696], [-0.259, 1.248, -15.693], [-2.932, 3.16, -15.691], [-0.93, 6.015, -15.69], [-5.908, 7.441, -14.801], [-3.277, 5.548, -14.797], [-1.276, 8.398, -14.794], [-3.925, 10.288, -14.792], [1.41, 6.485, -14.765], [-0.593, 3.638, -14.76], [-2.604, 9.338, -13.949], [-4.592, 6.5, -13.939], [2.761, 5.522, -13.921], [0.781, 2.673, -13.915], [-1.96, 4.601, -13.894], [0.067, 7.447, -13.894], [-6.887, 6.0, -12.984], [-4.322, 4.141, -12.969], [-2.292, 6.99, -12.958], [-4.856, 8.839, -12.944], [-1.596, 2.205, -12.94], [0.407, 5.08, -12.909], [0.75, 2.7, -11.907], [-0.002, 7.51, -11.832], [-1.96, 4.588, -11.807], [2.75, 5.508, -11.747], [-5.731, 4.907, -10.899], [-3.173, 7.647, -10.478], [-3.856, 10.042, -10.151], [-5.837, 7.288, -10.052], [-3.566, 5.321, -10.01], [1.15, 6.321, -9.877], [-1.904, 2.657, -8.209], [-2.011, 8.482, -8.096], [-0.091, 4.632, -8.167], [-3.9, 4.257, -7.934], [1.781, 3.014, -7.82], [-4.042, 10.013, -7.84], [-4.002, 5.714, -6.003], [-2.001, 7.021, -6.003], [4.002, 5.714, -6.003], [-6.003, 7.021, -6.003], [0.0, 5.714, -6.003], [2.001, 7.021, -6.003], [-4.002, 4.406, -4.002], [-2.001, 8.57, -4.002], [-4.002, 10.119, -4.002], [2.001, 2.857, -4.002], [0.0, 4.406, -4.002], [-2.001, 2.857, -4.002], [-4.002, 5.714, -2.001], [-2.001, 7.021, -2.001], [4.002, 5.714, -2.001], [-6.003, 7.021, -2.001], [0.0, 5.714, -2.001], [2.001, 7.021, -2.001], [-4.002, 4.406, 0.0], [-2.001, 8.57, 0.0], [-4.002, 10.119, 0.0], [2.001, 2.857, 0.0], [0.0, 4.406, 0.0], [-2.001, 2.857, 0.0], [-4.002, 5.714, 2.001], [-2.001, 7.021, 2.001], [4.002, 5.714, 2.001], [-6.003, 7.021, 2.001], [0.0, 5.714, 2.001], [2.001, 7.021, 2.001], [-4.002, 4.406, 4.002], [-2.001, 8.57, 4.002], [-4.002, 10.119, 4.002], [2.001, 2.857, 4.002], [0.0, 4.406, 4.002], [-2.001, 2.857, 4.002], [-4.002, 5.714, 6.003], [-2.001, 7.021, 6.003], [4.002, 5.714, 6.003], [-6.003, 7.021, 6.003], [0.0, 5.714, 6.003], [2.001, 7.021, 6.003], [-3.963, 4.312, 7.882], [-4.031, 10.168, 7.972], [-0.113, 4.358, 8.021], [-2.068, 8.571, 8.04], [-6.02, 8.595, 8.068], [-2.105, 2.56, 8.244], [0.178, 6.246, 9.506], [-3.836, 5.816, 9.604], [-3.432, 10.991, 10.12], [-5.808, 7.022, 10.112], [-2.024, 7.197, 10.288], [-1.114, 1.895, 11.391], [-3.908, 3.933, 11.404], [0.917, 4.777, 11.402], [0.469, 7.215, 12.445], [-2.228, 9.086, 12.437], [-4.17, 6.345, 12.452], [-1.497, 4.351, 12.464], [1.228, 2.398, 12.464], [3.208, 5.278, 12.543], [-3.862, 3.918, 13.425], [-1.154, 1.97, 13.43], [0.842, 4.835, 13.436], [-4.49, 8.636, 13.458], [-6.476, 5.777, 13.475], [-1.839, 6.732, 13.474], [-2.5, 2.931, 14.291], [-0.508, 5.787, 14.314], [-5.175, 4.841, 14.312], [-3.159, 7.686, 14.328], [2.176, 3.865, 14.33], [0.191, 1.015, 14.337], [-0.835, 8.165, 15.228], [-0.159, 3.399, 15.23], [1.84, 6.261, 15.234], [-2.831, 5.314, 15.238], [-5.487, 7.213, 15.254], [-3.491, 10.059, 15.255], [2.168, 3.879, 16.168], [0.174, 1.024, 16.168], [-0.489, 5.777, 16.158], [-2.497, 2.928, 16.143], [-3.159, 7.686, 16.18], [-5.157, 4.828, 16.162], [0.841, 4.829, 17.081], [-1.16, 1.974, 17.076], [-1.826, 6.734, 17.082], [-3.827, 3.878, 17.074], [-4.495, 8.639, 17.092], [-6.494, 5.782, 17.087], [-1.492, 4.353, 17.987], [0.511, 7.211, 17.985], [-4.159, 6.258, 17.997], [-2.158, 9.116, 17.995], [1.175, 2.45, 17.997], [3.176, 5.307, 17.997], [0.842, 4.83, 18.905], [-1.16, 1.974, 18.902], [-1.823, 6.733, 18.904], [-3.824, 3.876, 18.901], [-4.494, 8.639, 18.912], [-6.494, 5.782, 18.909], [-0.49, 5.781, 19.825], [-2.491, 2.924, 19.824], [-3.162, 7.689, 19.833], [-5.162, 4.832, 19.831], [2.18, 3.875, 19.834], [0.179, 1.019, 19.831], [-2.826, 5.308, 20.738], [-0.825, 8.165, 20.734], [-5.492, 7.211, 20.75], [-3.492, 10.068, 20.748], [-0.154, 3.4, 20.738], [1.848, 6.256, 20.736], [-0.489, 5.782, 21.642], [-2.49, 2.924, 21.642], [-3.158, 7.688, 21.659], [-5.16, 4.83, 21.655], [2.18, 3.876, 21.66], [0.178, 1.019, 21.658], [-1.825, 6.742, 22.562], [-3.831, 3.878, 22.56], [-4.492, 8.641, 22.591], [-6.494, 5.782, 22.585], [0.85, 4.825, 22.566], [-1.15, 1.966, 22.565]]}, "structure_relaxed_in_r2scan": {"lattice_angstrom": [[4.002, 5.714, 0.0], [-8.004, 5.714, 0.0], [4.082, -0.743, 39.226]], "species": ["Zr", "Zr", "Zr", "Zr", "Zr", "Zr", "B", "B", "B", "B", "B", "B", "B", "B", "B", "B", "B", "B", "Zr", "Zr", "Zr", "Zr", "Zr", "Zr", "P", "P", "P", "P", "P", "P", "Ga", "In", "Ga", "Ga", "In", "In", "P", "P", "In", "P", "Ga", "P", "Ga", "P", "Ga", "P", "P", "In", "P", "In", "P", "In", "Ga", "P", "Ga", "P", "Ga", "P", "P", "In", "P", "In", "P", "In", "Ga", "P", "Ga", "P", "Ga", "P", "P", "In", "P", "In", "P", "In", "Ga", "P", "Ga", "P", "Ga", "P", "P", "P", "P", "In", "In", "In", "Ga", "Ga", "Ga", "P", "P", "P", "P", "P", "Zr", "Zr", "Zr", "Zr", "Zr", "Zr", "B", "B", "B", "B", "B", "B", "B", "B", "B", "B", "B", "B", "Zr", "Zr", "Zr", "Zr", "Zr", "Zr", "B", "B", "B", "B", "B", "B", "B", "B", "B", "B", "B", "B", "Zr", "Zr", "Zr", "Zr", "Zr", "Zr", "B", "B", "B", "B", "B", "B", "B", "B", "B", "B", "B", "B", "Zr", "Zr", "Zr", "Zr", "Zr", "Zr", "B", "B", "B", "B", "B", "B", "B", "B", "B", "B", "B", "B"], "cartesian_positions_angstrom": [[-3.562, 7.953, -15.765], [-5.566, 5.089, -15.769], [1.771, 4.148, -15.722], [-0.229, 1.288, -15.725], [-2.896, 3.189, -15.727], [-0.891, 6.044, -15.725], [-5.874, 7.468, -14.844], [-3.249, 5.578, -14.839], [-1.249, 8.43, -14.848], [-3.878, 10.316, -14.842], [1.436, 6.527, -14.794], [-0.563, 3.663, -14.796], [-2.573, 9.371, -13.989], [-4.56, 6.528, -13.98], [2.823, 5.534, -13.915], [0.821, 2.7, -13.948], [-1.941, 4.644, -13.918], [0.085, 7.502, -13.939], [-6.846, 6.041, -13.036], [-4.294, 4.164, -13.016], [-2.259, 7.022, -13.006], [-4.83, 8.875, -13.009], [-1.567, 2.244, -12.939], [0.425, 5.128, -12.873], [0.793, 2.736, -11.934], [0.041, 7.542, -11.879], [-1.956, 4.648, -11.839], [2.794, 5.538, -11.804], [-5.712, 4.981, -10.919], [-3.113, 7.613, -10.458], [-3.796, 10.001, -10.216], [-5.83, 7.328, -10.035], [-3.593, 5.309, -9.947], [0.995, 6.109, -9.885], [-1.936, 2.529, -8.304], [-2.047, 8.496, -8.078], [-0.171, 4.571, -8.098], [-3.901, 4.204, -7.902], [1.772, 3.044, -7.788], [-4.064, 10.058, -7.895], [-4.002, 5.714, -6.003], [-2.001, 7.021, -6.003], [4.002, 5.714, -6.003], [-6.003, 7.021, -6.003], [0.0, 5.714, -6.003], [2.001, 7.021, -6.003], [-4.002, 4.406, -4.002], [-2.001, 8.57, -4.002], [-4.002, 10.119, -4.002], [2.001, 2.857, -4.002], [0.0, 4.406, -4.002], [-2.001, 2.857, -4.002], [-4.002, 5.714, -2.001], [-2.001, 7.021, -2.001], [4.002, 5.714, -2.001], [-6.003, 7.021, -2.001], [0.0, 5.714, -2.001], [2.001, 7.021, -2.001], [-4.002, 4.406, 0.0], [-2.001, 8.57, 0.0], [-4.002, 10.119, 0.0], [2.001, 2.857, 0.0], [0.0, 4.406, 0.0], [-2.001, 2.857, 0.0], [-4.002, 5.714, 2.001], [-2.001, 7.021, 2.001], [4.002, 5.714, 2.001], [-6.003, 7.021, 2.001], [0.0, 5.714, 2.001], [2.001, 7.021, 2.001], [-4.002, 4.406, 4.002], [-2.001, 8.57, 4.002], [-4.002, 10.119, 4.002], [2.001, 2.857, 4.002], [0.0, 4.406, 4.002], [-2.001, 2.857, 4.002], [-4.002, 5.714, 6.003], [-2.001, 7.021, 6.003], [4.002, 5.714, 6.003], [-6.003, 7.021, 6.003], [0.0, 5.714, 6.003], [2.001, 7.021, 6.003], [-3.969, 4.316, 7.884], [-4.065, 10.197, 7.987], [-0.154, 4.341, 8.038], [-2.095, 8.606, 8.01], [-6.04, 8.592, 8.073], [-2.153, 2.51, 8.301], [0.11, 6.248, 9.487], [-3.818, 5.826, 9.604], [-3.377, 10.962, 10.134], [-5.788, 7.024, 10.12], [-2.051, 7.263, 10.223], [-1.072, 1.878, 11.351], [-3.878, 3.922, 11.397], [0.897, 4.786, 11.4], [0.498, 7.215, 12.437], [-2.209, 9.07, 12.428], [-4.162, 6.326, 12.463], [-1.476, 4.326, 12.461], [1.247, 2.398, 12.468], [3.226, 5.274, 12.545], [-3.86, 3.913, 13.426], [-1.128, 1.952, 13.4], [0.854, 4.826, 13.437], [-4.477, 8.627, 13.456], [-6.463, 5.767, 13.456], [-1.834, 6.718, 13.432], [-2.489, 2.929, 14.292], [-0.491, 5.783, 14.312], [-5.164, 4.841, 14.314], [-3.145, 7.683, 14.314], [2.197, 3.857, 14.331], [0.211, 1.014, 14.332], [-0.823, 8.155, 15.217], [-0.15, 3.397, 15.223], [1.851, 6.256, 15.22], [-2.817, 5.307, 15.224], [-5.476, 7.208, 15.241], [-3.481, 10.055, 15.24], [2.176, 3.877, 16.157], [0.181, 1.022, 16.156], [-0.476, 5.772, 16.147], [-2.485, 2.921, 16.132], [-3.148, 7.678, 16.163], [-5.143, 4.821, 16.154], [0.853, 4.825, 17.075], [-1.146, 1.97, 17.07], [-1.814, 6.733, 17.074], [-3.822, 3.877, 17.069], [-4.482, 8.635, 17.085], [-6.482, 5.778, 17.078], [-1.484, 4.35, 17.976], [0.519, 7.208, 17.973], [-4.149, 6.256, 17.987], [-2.15, 9.111, 17.983], [1.184, 2.446, 17.983], [3.187, 5.303, 17.984], [0.851, 4.826, 18.893], [-1.15, 1.97, 18.893], [-1.814, 6.73, 18.895], [-3.818, 3.873, 18.893], [-4.486, 8.636, 18.906], [-6.485, 5.778, 18.901], [-0.48, 5.781, 19.814], [-2.483, 2.923, 19.814], [-3.152, 7.686, 19.827], [-5.154, 4.83, 19.824], [2.191, 3.873, 19.826], [0.187, 1.016, 19.823], [-2.818, 5.302, 20.731], [-0.816, 8.163, 20.728], [-5.484, 7.21, 20.746], [-3.484, 10.064, 20.748], [-0.149, 3.398, 20.728], [1.852, 6.255, 20.729], [-0.48, 5.778, 21.63], [-2.485, 2.921, 21.627], [-3.149, 7.683, 21.648], [-5.153, 4.827, 21.648], [2.184, 3.876, 21.647], [0.183, 1.017, 21.646], [-1.822, 6.742, 22.56], [-3.826, 3.881, 22.554], [-4.482, 8.64, 22.587], [-6.484, 5.782, 22.586], [0.866, 4.821, 22.556], [-1.139, 1.964, 22.556]]}}, {"contact_face": "(0001)", "contact_strains_percent": [4.1, 1.1], "area_angstrom2": 91.5, "formula": "B80Ga23In22P50Zr50", "electron_barrier_eV": 0.76, "hole_barrier_eV": 0.97, "interface_energy_J_per_m2": 1.33, "depth_of_the_deepest_atom_whose_bonding_differs_from_the_bulks_angstrom": 3.7, "k_mesh": [6, 2, 1], "largest_force_eV_per_angstrom": 0.063, "relaxation_settled": true, "thickest_mixed_layer_angstrom": 0.0, "contact_atoms": 130, "contact_atoms_over_3.6_angstrom_from_the_semiconductors": 108, "structure_from_the_learned_potential": {"lattice_angstrom": [[0.0, 5.714, 0.0], [-16.008, 0.0, 0.0], [-6.41, -0.482, 39.218]], "species": ["B", "B", "B", "B", "B", "B", "B", "B", "B", "B", "B", "B", "B", "B", "B", "B", "B", "B", "B", "B", "Zr", "Zr", "Zr", "Zr", "Zr", "Zr", "Zr", "Zr", "Zr", "Zr", "P", "P", "P", "P", "P", "P", "P", "Ga", "Ga", "Ga", "Ga", "In", "In", "In", "In", "P", "P", "P", "P", "Ga", "P", "Ga", "P", "Ga", "P", "Ga", "P", "P", "In", "P", "In", "P", "In", "P", "In", "Ga", "P", "Ga", "P", "Ga", "P", "Ga", "P", "P", "In", "P", "In", "P", "In", "P", "In", "Ga", "P", "Ga", "P", "Ga", "P", "Ga", "P", "P", "In", "P", "In", "P", "In", "P", "In", "Ga", "P", "Ga", "P", "Ga", "P", "Ga", "P", "P", "P", "P", "In", "P", "In", "In", "In", "Ga", "Ga", "In", "Ga", "In", "P", "P", "P", "P", "P", "P", "P", "Zr", "Zr", "Zr", "Zr", "Zr", "Zr", "Zr", "Zr", "Zr", "Zr", "B", "B", "B", "B", "B", "B", "B", "B", "B", "B", "B", "B", "B", "B", "B", "B", "B", "B", "B", "B", "Zr", "Zr", "Zr", "Zr", "Zr", "Zr", "Zr", "Zr", "Zr", "Zr", "B", "B", "B", "B", "B", "B", "B", "B", "B", "B", "B", "B", "B", "B", "B", "B", "B", "B", "B", "B", "Zr", "Zr", "Zr", "Zr", "Zr", "Zr", "Zr", "Zr", "Zr", "Zr", "B", "B", "B", "B", "B", "B", "B", "B", "B", "B", "B", "B", "B", "B", "B", "B", "B", "B", "B", "B", "Zr", "Zr", "Zr", "Zr", "Zr", "Zr", "Zr", "Zr", "Zr", "Zr"], "cartesian_positions_angstrom": [[-5.19, 3.987, -14.251], [-13.197, 3.064, -14.21], [-0.4, 3.101, -14.27], [-3.593, 1.121, -14.251], [-1.991, 0.214, -14.262], [-3.601, 3.07, -14.252], [-14.803, 0.23, -14.24], [-1.987, 4.02, -14.26], [-5.189, 0.171, -14.221], [-6.81, 1.129, -14.191], [-11.598, 0.212, -14.169], [-9.986, 1.142, -14.149], [-14.812, 4.027, -14.222], [-11.594, 3.993, -14.159], [-13.201, 1.157, -14.179], [-0.396, 1.165, -14.242], [-8.398, 0.211, -14.153], [-8.394, 3.992, -14.148], [-6.792, 3.052, -14.17], [-9.991, 3.06, -14.124], [-5.188, 2.046, -12.588], [-2.004, 2.125, -12.623], [-13.246, 4.925, -12.532], [-11.603, 2.079, -12.437], [-3.554, 4.935, -12.549], [-10.003, 4.999, -12.454], [-6.742, 4.956, -12.5], [-0.397, 5.017, -12.532], [-14.848, 2.162, -12.536], [-8.376, 2.111, -12.397], [-5.093, 3.716, -10.813], [-0.672, 3.175, -10.753], [-13.183, 2.956, -10.63], [-14.46, 0.526, -10.579], [-2.356, 0.718, -10.44], [-6.518, 1.107, -10.327], [-10.011, 1.239, -10.349], [-8.274, 5.126, -10.134], [-12.042, 5.352, -10.11], [-4.455, 5.638, -9.728], [-0.368, 5.276, -9.649], [-2.105, 2.667, -8.244], [-13.947, 2.888, -8.089], [-10.056, 2.7, -8.115], [-6.121, 2.755, -8.149], [-8.105, 4.311, -7.958], [-11.942, 4.439, -7.947], [-4.082, 4.312, -7.843], [-0.082, 4.187, -7.689], [-12.006, 0.0, -6.003], [-14.007, 1.308, -6.003], [-8.004, 0.0, -6.003], [-10.005, 1.308, -6.003], [-4.002, 0.0, -6.003], [-6.003, 1.308, -6.003], [0.0, 0.0, -6.003], [-2.001, 1.308, -6.003], [-12.006, 4.406, -4.002], [-14.007, 2.857, -4.002], [-8.004, 4.406, -4.002], [-10.005, 2.857, -4.002], [-4.002, 4.406, -4.002], [-6.003, 2.857, -4.002], [0.0, 4.406, -4.002], [-2.001, 2.857, -4.002], [-12.006, 0.0, -2.001], [-14.007, 1.308, -2.001], [-8.004, 0.0, -2.001], [-10.005, 1.308, -2.001], [-4.002, 0.0, -2.001], [-6.003, 1.308, -2.001], [0.0, 0.0, -2.001], [-2.001, 1.308, -2.001], [-12.006, 4.406, 0.0], [-14.007, 2.857, 0.0], [-8.004, 4.406, 0.0], [-10.005, 2.857, 0.0], [-4.002, 4.406, 0.0], [-6.003, 2.857, 0.0], [0.0, 4.406, 0.0], [-2.001, 2.857, 0.0], [-12.006, 0.0, 2.001], [-14.007, 1.308, 2.001], [-8.004, 0.0, 2.001], [-10.005, 1.308, 2.001], [-4.002, 0.0, 2.001], [-6.003, 1.308, 2.001], [0.0, 0.0, 2.001], [-2.001, 1.308, 2.001], [-12.006, 4.406, 4.002], [-14.007, 2.857, 4.002], [-8.004, 4.406, 4.002], [-10.005, 2.857, 4.002], [-4.002, 4.406, 4.002], [-6.003, 2.857, 4.002], [0.0, 4.406, 4.002], [-2.001, 2.857, 4.002], [-12.006, 0.0, 6.003], [-14.007, 1.308, 6.003], [-8.004, 0.0, 6.003], [-10.005, 1.308, 6.003], [-4.002, 0.0, 6.003], [-6.003, 1.308, 6.003], [0.0, 0.0, 6.003], [-2.001, 1.308, 6.003], [-3.893, 4.127, 7.668], [-0.068, 4.06, 7.666], [-8.074, 4.459, 7.924], [-6.071, 2.901, 7.893], [-11.963, 4.494, 8.095], [-13.891, 2.818, 8.1], [-10.024, 2.828, 8.112], [-2.016, 2.408, 8.342], [-0.213, 4.778, 9.787], [-3.861, 4.778, 9.824], [-8.441, 5.37, 10.28], [-11.777, 5.329, 10.359], [-6.553, 2.414, 10.468], [-13.256, 1.78, 10.485], [-2.022, 5.76, 10.84], [-14.317, 5.584, 10.805], [-9.856, 2.591, 10.786], [-3.758, 2.61, 10.903], [-0.336, 2.632, 10.893], [-5.687, 5.596, 10.941], [-11.586, 1.608, 12.668], [-0.411, 4.517, 12.729], [-10.034, 4.448, 12.706], [-3.625, 4.52, 12.754], [-2.019, 1.704, 12.768], [-14.811, 1.64, 12.766], [-8.406, 1.597, 12.772], [-13.2, 4.44, 12.816], [-5.187, 1.623, 12.877], [-6.816, 4.433, 12.879], [-2.001, 3.564, 14.459], [-0.404, 0.682, 14.447], [-10.017, 0.643, 14.432], [-13.203, 0.647, 14.435], [-13.196, 2.561, 14.443], [-11.598, 3.487, 14.442], [-10.012, 2.56, 14.447], [-14.818, 3.526, 14.454], [-11.608, 5.428, 14.445], [-3.592, 0.674, 14.487], [-2.001, 5.463, 14.482], [-8.43, 3.489, 14.47], [-0.401, 2.612, 14.477], [-8.426, 5.421, 14.473], [-6.816, 0.645, 14.49], [-14.805, 5.442, 14.466], [-5.199, 3.526, 14.504], [-3.598, 2.614, 14.511], [-5.208, 5.433, 14.521], [-6.819, 2.56, 14.515], [-8.423, 1.608, 16.234], [-6.816, 4.472, 16.25], [-11.614, 1.608, 16.209], [-10.02, 4.465, 16.219], [-14.805, 1.624, 16.218], [-13.208, 4.473, 16.214], [-1.993, 1.638, 16.238], [-0.396, 4.493, 16.232], [-5.202, 1.623, 16.254], [-3.595, 4.491, 16.251], [-6.809, 2.579, 17.99], [-5.201, 5.44, 17.995], [-10.017, 2.576, 17.978], [-8.414, 5.434, 17.984], [-13.21, 2.58, 17.977], [-11.615, 5.434, 17.976], [-0.395, 2.589, 17.988], [-14.807, 5.442, 17.982], [-3.596, 2.589, 17.996], [-1.994, 5.448, 17.995], [-6.808, 0.661, 17.989], [-5.201, 3.522, 17.994], [-10.017, 0.654, 17.978], [-8.414, 3.513, 17.983], [-13.211, 0.658, 17.978], [-11.615, 3.511, 17.976], [-0.396, 0.666, 17.988], [-14.808, 3.518, 17.982], [-3.595, 0.668, 17.996], [-1.994, 3.525, 17.993], [-8.412, 1.62, 19.732], [-6.804, 4.48, 19.737], [-11.619, 1.618, 19.734], [-10.017, 4.475, 19.731], [-14.81, 1.622, 19.745], [-13.216, 4.476, 19.741], [-1.992, 1.627, 19.752], [-0.396, 4.482, 19.75], [-5.197, 1.626, 19.743], [-3.592, 4.484, 19.749], [-6.801, 2.587, 21.481], [-5.195, 5.445, 21.491], [-10.015, 2.58, 21.482], [-8.408, 5.441, 21.477], [-13.217, 2.58, 21.504], [-11.618, 5.435, 21.491], [-0.397, 2.586, 21.518], [-14.812, 5.44, 21.513], [-3.591, 2.589, 21.504], [-1.992, 5.444, 21.514], [-6.801, 0.668, 21.483], [-5.195, 3.525, 21.493], [-10.014, 0.66, 21.482], [-8.407, 3.521, 21.479], [-13.218, 0.657, 21.503], [-11.618, 3.514, 21.49], [-0.397, 0.661, 21.518], [-14.812, 3.515, 21.514], [-3.591, 0.667, 21.505], [-1.992, 3.522, 21.515], [-8.407, 1.627, 23.216], [-6.8, 4.493, 23.22], [-11.621, 1.613, 23.24], [-10.012, 4.476, 23.22], [-14.814, 1.618, 23.29], [-13.221, 4.471, 23.267], [-1.99, 1.625, 23.283], [-0.396, 4.477, 23.296], [-5.193, 1.634, 23.238], [-3.59, 4.488, 23.262]]}, "structure_relaxed_in_r2scan": {"lattice_angstrom": [[0.0, 5.714, 0.0], [-16.008, 0.0, 0.0], [-6.38, -0.443, 39.214]], "species": ["B", "B", "B", "B", "B", "B", "B", "B", "B", "B", "B", "B", "B", "B", "B", "B", "B", "B", "B", "B", "Zr", "Zr", "Zr", "Zr", "Zr", "Zr", "Zr", "Zr", "Zr", "Zr", "P", "P", "P", "P", "P", "P", "P", "Ga", "Ga", "Ga", "Ga", "In", "In", "In", "In", "P", "P", "P", "P", "Ga", "P", "Ga", "P", "Ga", "P", "Ga", "P", "P", "In", "P", "In", "P", "In", "P", "In", "Ga", "P", "Ga", "P", "Ga", "P", "Ga", "P", "P", "In", "P", "In", "P", "In", "P", "In", "Ga", "P", "Ga", "P", "Ga", "P", "Ga", "P", "P", "In", "P", "In", "P", "In", "P", "In", "Ga", "P", "Ga", "P", "Ga", "P", "Ga", "P", "P", "P", "P", "In", "P", "In", "In", "In", "Ga", "Ga", "In", "Ga", "In", "P", "P", "P", "P", "P", "P", "P", "Zr", "Zr", "Zr", "Zr", "Zr", "Zr", "Zr", "Zr", "Zr", "Zr", "B", "B", "B", "B", "B", "B", "B", "B", "B", "B", "B", "B", "B", "B", "B", "B", "B", "B", "B", "B", "Zr", "Zr", "Zr", "Zr", "Zr", "Zr", "Zr", "Zr", "Zr", "Zr", "B", "B", "B", "B", "B", "B", "B", "B", "B", "B", "B", "B", "B", "B", "B", "B", "B", "B", "B", "B", "Zr", "Zr", "Zr", "Zr", "Zr", "Zr", "Zr", "Zr", "Zr", "Zr", "B", "B", "B", "B", "B", "B", "B", "B", "B", "B", "B", "B", "B", "B", "B", "B", "B", "B", "B", "B", "Zr", "Zr", "Zr", "Zr", "Zr", "Zr", "Zr", "Zr", "Zr", "Zr"], "cartesian_positions_angstrom": [[-5.223, 3.931, -14.259], [-13.231, 3.017, -14.214], [-0.439, 3.053, -14.267], [-3.62, 1.074, -14.264], [-2.028, 0.165, -14.269], [-3.634, 3.022, -14.275], [-14.838, 0.188, -14.24], [-2.019, 3.984, -14.263], [-5.228, 0.117, -14.232], [-6.842, 1.068, -14.212], [-11.627, 0.158, -14.184], [-10.022, 1.092, -14.157], [-14.846, 3.972, -14.214], [-11.623, 3.948, -14.161], [-13.233, 1.106, -14.183], [-0.433, 1.115, -14.239], [-8.431, 0.148, -14.155], [-8.432, 3.941, -14.164], [-6.83, 3.002, -14.197], [-10.022, 3.004, -14.136], [-5.23, 2.0, -12.605], [-2.052, 2.095, -12.621], [-13.268, 4.871, -12.522], [-11.628, 2.012, -12.422], [-3.604, 4.872, -12.546], [-10.035, 4.954, -12.427], [-6.772, 4.892, -12.5], [-0.427, 4.97, -12.495], [-14.881, 2.111, -12.546], [-8.4, 2.059, -12.408], [-5.126, 3.633, -10.783], [-0.697, 3.07, -10.69], [-13.233, 2.819, -10.592], [-14.549, 0.436, -10.6], [-2.46, 0.667, -10.478], [-6.49, 1.076, -10.31], [-9.974, 1.333, -10.348], [-8.304, 5.157, -10.129], [-12.051, 5.413, -10.121], [-4.494, 5.555, -9.709], [-0.464, 5.254, -9.649], [-2.034, 2.641, -8.254], [-13.925, 2.906, -8.078], [-10.05, 2.719, -8.1], [-6.117, 2.762, -8.16], [-8.096, 4.318, -7.953], [-11.93, 4.466, -7.96], [-4.05, 4.264, -7.812], [-0.074, 4.199, -7.679], [-12.006, 0.0, -6.003], [-14.007, 1.308, -6.003], [-8.004, 0.0, -6.003], [-10.005, 1.308, -6.003], [-4.002, 0.0, -6.003], [-6.003, 1.308, -6.003], [0.0, 0.0, -6.003], [-2.001, 1.308, -6.003], [-12.006, 4.406, -4.002], [-14.007, 2.857, -4.002], [-8.004, 4.406, -4.002], [-10.005, 2.857, -4.002], [-4.002, 4.406, -4.002], [-6.003, 2.857, -4.002], [0.0, 4.406, -4.002], [-2.001, 2.857, -4.002], [-12.006, 0.0, -2.001], [-14.007, 1.308, -2.001], [-8.004, 0.0, -2.001], [-10.005, 1.308, -2.001], [-4.002, 0.0, -2.001], [-6.003, 1.308, -2.001], [0.0, 0.0, -2.001], [-2.001, 1.308, -2.001], [-12.006, 4.406, 0.0], [-14.007, 2.857, 0.0], [-8.004, 4.406, 0.0], [-10.005, 2.857, 0.0], [-4.002, 4.406, 0.0], [-6.003, 2.857, 0.0], [0.0, 4.406, 0.0], [-2.001, 2.857, 0.0], [-12.006, 0.0, 2.001], [-14.007, 1.308, 2.001], [-8.004, 0.0, 2.001], [-10.005, 1.308, 2.001], [-4.002, 0.0, 2.001], [-6.003, 1.308, 2.001], [0.0, 0.0, 2.001], [-2.001, 1.308, 2.001], [-12.006, 4.406, 4.002], [-14.007, 2.857, 4.002], [-8.004, 4.406, 4.002], [-10.005, 2.857, 4.002], [-4.002, 4.406, 4.002], [-6.003, 2.857, 4.002], [0.0, 4.406, 4.002], [-2.001, 2.857, 4.002], [-12.006, 0.0, 6.003], [-14.007, 1.308, 6.003], [-8.004, 0.0, 6.003], [-10.005, 1.308, 6.003], [-4.002, 0.0, 6.003], [-6.003, 1.308, 6.003], [0.0, 0.0, 6.003], [-2.001, 1.308, 6.003], [-3.908, 4.149, 7.676], [-0.038, 4.08, 7.679], [-8.086, 4.472, 7.906], [-6.092, 2.909, 7.891], [-11.955, 4.488, 8.073], [-13.863, 2.802, 8.112], [-10.019, 2.834, 8.082], [-2.012, 2.49, 8.321], [-0.222, 4.773, 9.814], [-3.872, 4.782, 9.841], [-8.508, 5.323, 10.284], [-11.699, 5.299, 10.362], [-6.498, 2.439, 10.471], [-13.222, 1.72, 10.465], [-2.031, 5.71, 10.897], [-14.272, 5.543, 10.778], [-9.806, 2.498, 10.739], [-3.722, 2.552, 10.854], [-0.351, 2.562, 10.848], [-5.745, 5.58, 10.916], [-11.574, 1.604, 12.68], [-0.419, 4.488, 12.733], [-10.02, 4.426, 12.707], [-3.627, 4.485, 12.751], [-2.02, 1.69, 12.794], [-14.799, 1.621, 12.763], [-8.405, 1.609, 12.782], [-13.184, 4.44, 12.821], [-5.206, 1.604, 12.895], [-6.82, 4.431, 12.884], [-2.002, 3.545, 14.464], [-0.404, 0.664, 14.455], [-10.014, 0.631, 14.449], [-13.202, 0.638, 14.452], [-13.191, 2.543, 14.462], [-11.595, 3.476, 14.454], [-10.012, 2.544, 14.466], [-14.814, 3.513, 14.461], [-11.602, 5.41, 14.463], [-3.591, 0.65, 14.488], [-2.001, 5.446, 14.5], [-8.43, 3.481, 14.492], [-0.395, 2.594, 14.49], [-8.429, 5.41, 14.499], [-6.815, 0.637, 14.515], [-14.803, 5.426, 14.483], [-5.203, 3.512, 14.517], [-3.6, 2.598, 14.526], [-5.212, 5.421, 14.538], [-6.82, 2.552, 14.538], [-8.425, 1.6, 16.244], [-6.815, 4.462, 16.261], [-11.609, 1.598, 16.226], [-10.017, 4.457, 16.231], [-14.805, 1.611, 16.225], [-13.205, 4.46, 16.223], [-1.995, 1.625, 16.246], [-0.399, 4.479, 16.229], [-5.201, 1.614, 16.265], [-3.596, 4.481, 16.256], [-6.808, 2.572, 17.999], [-5.204, 5.43, 18.005], [-10.016, 2.567, 17.988], [-8.415, 5.424, 17.997], [-13.211, 2.569, 17.984], [-11.615, 5.422, 17.984], [-0.396, 2.576, 17.994], [-14.807, 5.429, 17.991], [-3.597, 2.578, 18.005], [-1.995, 5.437, 18.0], [-6.808, 0.651, 17.996], [-5.202, 3.512, 18.0], [-10.016, 0.64, 17.986], [-8.413, 3.504, 17.993], [-13.213, 0.645, 17.981], [-11.616, 3.499, 17.983], [-0.399, 0.655, 17.987], [-14.811, 3.508, 17.986], [-3.595, 0.657, 17.997], [-1.997, 3.512, 17.993], [-8.414, 1.611, 19.738], [-6.804, 4.471, 19.74], [-11.617, 1.606, 19.736], [-10.016, 4.466, 19.737], [-14.814, 1.611, 19.746], [-13.218, 4.463, 19.741], [-1.995, 1.616, 19.752], [-0.398, 4.469, 19.75], [-5.199, 1.618, 19.747], [-3.593, 4.474, 19.751], [-6.802, 2.58, 21.484], [-5.196, 5.438, 21.487], [-10.017, 2.568, 21.477], [-8.411, 5.432, 21.48], [-13.221, 2.565, 21.499], [-11.62, 5.424, 21.488], [-0.399, 2.573, 21.515], [-14.814, 5.424, 21.506], [-3.594, 2.579, 21.5], [-1.997, 5.433, 21.512], [-6.799, 0.658, 21.486], [-5.195, 3.517, 21.494], [-10.013, 0.649, 21.478], [-8.408, 3.512, 21.478], [-13.221, 0.642, 21.494], [-11.62, 3.501, 21.486], [-0.402, 0.648, 21.514], [-14.817, 3.502, 21.504], [-3.596, 0.657, 21.503], [-1.997, 3.508, 21.512], [-8.408, 1.621, 23.218], [-6.806, 4.485, 23.224], [-11.62, 1.598, 23.231], [-10.014, 4.465, 23.214], [-14.816, 1.604, 23.278], [-13.219, 4.459, 23.253], [-1.992, 1.61, 23.273], [-0.399, 4.466, 23.292], [-5.199, 1.628, 23.238], [-3.594, 4.474, 23.264]]}}], "notes_on_the_results": {"notes": ["in cells 1 and 2 the two interfaces together are rich in the semiconductor's anions, as the search could choose among a face's endings and add atoms; a real contact with fewer to draw on could have another barrier", "the search could add or remove atoms at the chemical potentials given, as if from a reservoir, and the interface energy includes what that gained; had the two crystals been their only source, with pure elements left over or the alloy's proportions shifted, the same cells would give 2.71 J/m², or less if those elements reacted in turn"]}, "run_times": ["structure search with the learned potential PET-MAD, 6 runs (168 to 252 atoms): 764 to 1,450 s each on 16 vCPUs (AMD EPYC).", "r²SCAN relaxation in our DFT code, 2 runs (168 to 225 atoms): 287 to 584 s each on 16 vCPUs (AMD EPYC).", "r²SCAN single point in our DFT code (168 atoms): 675 s on 16 vCPUs (AMD EPYC).", "r²SCAN single point in our DFT code (225 atoms): 119 s on 60 vCPUs (Intel Xeon)."]}